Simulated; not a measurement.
{"material": "amorphous Sn₄₈Zn₃₇Ge₁₅ oxide", "nominal_atomic_percent": {"Ge": 5.7, "O": 61.98, "Sn": 18.25, "Zn": 14.07}, "how_its_cells_were_made": "The learned potential PET-MAD-S 1.6 cooled 6 melts of about 100 atoms (starting temperature 3200 to 3900 K) at 70 to 86 K/ps, with its pressure corrected to DFT's, to 45% of their starting temperature, and then to 300 K in a few ps. VASP, in r²SCAN+rVV10 without spin, then relaxed each glass's atoms and volume at 0 K. Springs kept the hot anions from pairing. So fast a quench leaves more disorder than a real glass has, and the composition may really crystallise or unmix.", "cell": "Number 2 of 6. One cell's values scatter about the glass's.", "atoms_in_the_cell": {"Ge": 6, "O": 62, "Sn": 18, "Zn": 14}, "structure": {"method": "A learned potential's quench, last relaxed in r²SCAN+rVV10 by our DFT code.", "cubic_cell_side_angstrom": 10.792, "positions_angstrom": {"Ge": [[9.06, 1.92, 9.49], [5.69, 1.44, 6.33], [6.11, 5.91, 0.63], [1.46, 7.34, 1.37], [4.9, 4.74, 6.6], [10.19, 4.81, 5.22]], "O": [[6.0, 1.44, 4.57], [3.24, 5.32, 6.72], [1.19, 2.02, 3.16], [5.39, 1.8, 9.49], [10.64, 2.05, 10.23], [5.04, 8.55, 2.08], [3.58, 3.81, 3.27], [4.26, 0.6, 6.94], [10.04, 0.5, 6.42], [5.24, 1.1, 2.06], [1.11, 5.09, 4.96], [4.82, 5.73, 1.78], [0.55, 10.44, 4.34], [9.45, 8.57, 2.62], [1.7, 8.52, 2.6], [8.51, 6.57, 9.17], [8.95, 0.22, 8.97], [2.16, 6.02, 2.31], [5.83, 5.32, 5.27], [5.72, 7.26, 10.27], [2.49, 8.8, 6.26], [3.54, 5.18, 10.24], [9.78, 8.52, 7.55], [5.51, 10.22, 10.73], [3.75, 7.05, 4.73], [4.24, 3.04, 0.69], [8.48, 9.24, 5.34], [4.92, 3.0, 6.6], [1.29, 3.68, 0.89], [0.29, 9.06, 10.01], [7.17, 10.09, 3.0], [0.36, 7.79, 5.3], [1.45, 6.91, 7.92], [6.81, 7.25, 3.77], [9.82, 5.6, 6.77], [9.11, 5.89, 4.3], [8.13, 9.09, 0.37], [0.06, 5.22, 9.43], [2.89, 3.35, 8.52], [7.04, 9.3, 8.39], [3.56, 9.38, 9.12], [9.4, 3.64, 1.44], [7.39, 7.1, 6.54], [10.72, 6.93, 0.64], [7.17, 0.95, 7.01], [5.01, 7.64, 7.38], [6.93, 3.58, 2.93], [3.4, 10.78, 3.85], [5.68, 5.08, 8.18], [2.5, 1.3, 10.16], [7.95, 1.52, 0.09], [0.38, 0.14, 1.33], [2.6, 7.57, 0.06], [5.36, 9.41, 5.36], [6.49, 4.4, 10.64], [3.03, 10.22, 0.88], [9.37, 1.26, 3.3], [9.58, 3.19, 5.03], [1.59, 0.08, 7.81], [8.48, 3.11, 8.44], [1.57, 2.37, 5.86], [7.57, 6.38, 1.47]], "Sn": [[6.76, 7.24, 8.44], [1.79, 10.31, 9.68], [10.7, 2.12, 1.61], [10.58, 7.28, 9.04], [7.31, 10.49, 10.07], [4.25, 8.65, 0.17], [8.51, 10.22, 7.1], [4.79, 3.7, 9.52], [2.04, 6.84, 5.88], [3.11, 4.51, 1.41], [9.26, 7.42, 5.78], [1.81, 10.5, 2.75], [4.31, 1.07, 0.29], [0.03, 1.54, 4.9], [5.29, 10.41, 3.47], [5.69, 7.39, 5.38], [4.08, 9.44, 7.13], [7.51, 8.3, 2.19]], "Zn": [[7.35, 5.38, 3.52], [10.46, 4.98, 0.55], [2.57, 1.75, 7.38], [1.54, 2.99, 9.84], [2.38, 5.4, 8.67], [5.12, 2.76, 3.1], [3.88, 7.11, 2.88], [7.88, 2.25, 3.94], [10.05, 9.25, 0.91], [9.16, 4.82, 8.44], [2.27, 3.5, 4.52], [9.28, 10.1, 3.74], [7.51, 3.21, 1.07], [0.75, 9.72, 6.29]]}}, "density": {"method": "The volume that VASP's r²SCAN+rVV10 gave after the learned potential's quench.", "known_error": "It was 4% from the measured density (root mean square) in 45 oxide glasses and dense films.", "g_per_cm3": 5.92}, "thermal_conductivity": {"method": "Calculated by the harmonic theory of Allen and Feldman, in r²SCAN+rVV10 without spin, by our plane-wave PAW DFT code. That relaxed the cell's atoms again at its volume, to 0.003 eV/Å, and found its force constants by perturbation theory, at 500 eV and Γ. They were interpolated to 4×4×4 wavevectors, with the long-ranged forces of the Born charges. A mode's diffusivity sums its couplings to the others by the heat flux, and we gave that sum's delta function a Gaussian's standard deviation of 1 meV, which is four spacings of the lower half of the modes. The modes have Bose–Einstein statistics, and the structure is frozen at every temperature. Anharmonicity, the long free paths of sound waves, any electrons' heat and a film's interfaces are left out.", "known_error": "It usually reads low, and it failed its check on films. For about 55 bulk oxide glasses at room temperature, it gave a median 0.8 of the measured value, and 0.65 to 1.1 for eight in ten. About a quarter of those were measured as diffusivities, which we multiplied by our own heat capacities. For 19 oxide and nitride films the median was 0.8 too, but that range was 0.5 to 1.6, and it predicted the changes between one laboratory's films no better than assuming none. In–Zn and In–Ga–Zn oxides read 0.45 to 0.75, and no oxide of Hf or Zr could be checked. Other temperatures are nearly unchecked, and the cold values can be much lower still, as Si₃N₄'s was at 100 K.", "at_300_k_w_per_m_k": 0.72, "along_x_y_and_z_at_300_k_w_per_m_k": [0.707, 0.802, 0.651], "by_temperature_w_per_m_k": {"100 K": 0.418, "150 K": 0.542, "200 K": 0.625, "250 K": 0.681, "300 K": 0.72, "400 K": 0.767, "500 K": 0.793, "600 K": 0.809}}, "dielectric_response": {"method": "Perturbation theory in r²SCAN+rVV10 by our DFT code, on a shifted 2×2×2 mesh, with the ions' part from the harmonic modes at Γ. One soft mode can dominate that part in a cell.", "known_error": "These weren't themselves checked against measurements. In 356 oxide cells both constants were a median 2% above those of a method in VASP, whose static constant erred by about 25% against measured oxides. That one was 1.6 to 1.8 times too high for five of nine films with much La or Zr, and only 0.4 to 0.6 of the four highest measured constants, those of Nb₂O₅, SrTa₂O₆, LaLuO₃ and a bismuth borate.", "electronic_dielectric_constant": 4.05, "static_dielectric_constant": 17.1, "mean_born_charges_e": {"Ge": 3.37, "O": -1.99, "Sn": 4.02, "Zn": 2.19}}, "run_times": ["r²SCAN+rVV10 relaxation, perturbation theory with a field and Allen–Feldman sums in our DFT code (100 atoms): 1,464 s on 16 vCPUs (Intel Xeon)."]}